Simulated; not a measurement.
{"reaction": "CH2F2 → CH2F + F", "what": "Loss of F from difluoromethane as a radical, in the gas", "about": "Each species is calculated as one uncharged molecule in vacuum, in its lowest form found, whatever its form in a real solid, liquid or vapour. Molecules are chosen to fill series, and some have never been made.", "series": ["Loss of F from MH2F2 as a radical, in the gas", "Loss of X from CH2X2 as a radical, in the gas", "Loss of F from CFₙH₄₋ₙ as a radical, in the gas"], "method": {"program": "The DFT code, in Gaussian basis sets, with all electrons and scalar relativity (X2C).", "structures": "Shapes, conformers and spins were searched with the learned potential OrbMol-v2. The lowest few of each spin were then relaxed in PBE0-D3(BJ), which also gave the harmonic vibrations. That used x2c-TZVPPall on C and H, and the energies' basis on other atoms.", "energies": "Single points on those structures, each with a search for lower electronic states, in x2c-TZVPPall (quadruple zeta from K on) with added diffuse functions, and with no counterpoise correction. Open shells are unrestricted, and so is a singlet where that lowers it. Each species has the spin that is lowest in ωB97M-V, which is the main method. ωB97M(2) is a double hybrid.", "CCSD(T)": "On restricted Hartree–Fock orbitals, in x2c-TZVPPall, plus MP2's change on going to x2c-QZVPPall with added diffuse functions. Hf to Hg instead have cc-pwCVTZ-PP and cc-pwCVQZ-PP, with core potentials. The valence is correlated, with any shells just under it, and the rest is frozen. It isn't extrapolated to a complete basis.", "thermal_terms": "An ideal gas at 1 bar, of rigid rotors with PBE0-D3(BJ)'s unscaled harmonic vibrations. The entropy of modes under about 100 cm⁻¹ is damped by Grimme's formula. Only one conformer counts, so entropies and free energies of floppy molecules are rough. All the methods share these terms, and the spin–orbit shift.", "charges_and_bond_orders": "Intrinsic charges and spin populations come from the DFT code's own form of intrinsic atomic orbitals, and bond orders are Wiberg–Mayer indices in similar orbitals.", "spin_orbit_coupling": "Only degenerate radicals' first-order lowering is counted, from their PBE0 orbitals, or for a free atom from the DFT code's built-in PBE atom."}, "check_against_measurements": "On 36 measured main-group bond enthalpies (nearly all to H, halogens or alkyls, and none of them to Ga or In), ωB97M-V is off by a mean of 10 kJ/mol (3.1%), and passes the marks that were set beforehand. Its changes between like molecules are 18% off, and 40 of the 40 clear ones have the right sign. The other methods' mean errors are PBE0-D3(BJ) 4.7% on 39, r²SCAN-D4 5.4% on 39, ωB97M(2) 3.3%, CCSD(T) 3.3% on 38. Cases that the two ωB97M functionals were probably fitted to don't count for those.", "check_of_the_search": "Of 139 random reactions that were searched again, with 2.5 times the effort and other random starts, 0 of 263 species and 2 of 32 saddles came out over 4 kJ/mol lower. The largest fall in a barrier was 41 kJ/mol (13%). The reaction enthalpies moved by a mean of 0.1 kJ/mol (0.04%). That leaves out 1 whose repeat hadn't ended.", "products_less_reactants": {"enthalpy_at_298_K_kJ_per_mol": {"ωB97M-V": 497.1, "PBE0-D3(BJ)": 485.0, "r²SCAN-D4": 481.0, "ωB97M(2)": 496.0, "CCSD(T)": 494.5}, "agreement": "The 5 values agree on its sign. They span 16 kJ/mol, or 3% of ωB97M-V's.", "its_parts_kJ_per_mol": {"ωB97M-V electronic energy": 513.9, "spin–orbit shift": -1.7, "PBE0-D3(BJ) zero-point energy": -21.6, "heating to 298 K": 6.4}, "PBE0-D3(BJ)_entropy_at_298_K_J_per_mol_K": 143, "ωB97M-V_Gibbs_energy_at_1_bar_kJ_per_mol": {"298 K": 455, "500 K": 425, "700 K": 394}, "D3(BJ)_dispersion's_part_of_PBE0's_value_kJ_per_mol": 1.0}, "the_broken_bond_in_PBE0-D3(BJ)": {"ligand": "F", "distances_Å": {"C–F": 1.352}, "bond_order": 0.9, "relaxed_force_constant_N_per_m": 547, "ligand's_intrinsic_charge_e": -0.32, "ligand's_Bader_charge_e": -0.66, "electronic_energy_to_part_the_unrelaxed_fragments_kJ_per_mol": 518, "their_relaxation_afterwards_kJ_per_mol": {"the rest": -16, "the ligand": 0}}, "ceilings_on_the_rate": {"method": "A rough ceiling, as no path was searched: the equilibrium constant, times the rate at which the two products would rejoin if every collision of hard spheres 5 Å across did so, and at most kT/h. A barrier to rejoining, a change of spin or the need to line up makes the real rate lower, perhaps by powers of ten. It's the forward rate alone, in the high-pressure limit, so a small molecule at a reactor's pressure can be far slower, and a surface far faster. The rates aren't checked against measurements, and an error of 10 kJ/mol changes one 8-fold at 300 °C. The methods share their entropies, whose error can be tenfold too, and isn't in the spread.", "200 °C": {"log10_of_the_rate_per_s": {"ωB97M-V": -37.3, "PBE0-D3(BJ)": -36.0, "r²SCAN-D4": -35.5, "ωB97M(2)": -37.2, "CCSD(T)": -37.0}, "spread_across_methods_in_powers_of_ten": 1.8, "in_ωB97M-V": {"set_by": "the products' parting", "ΔH_kJ_per_mol": 500, "log10_of_the_prefactor_of_exp(−ΔH/RT)_per_s": 17.9}}, "300 °C": {"log10_of_the_rate_per_s": {"ωB97M-V": -27.7, "PBE0-D3(BJ)": -26.6, "r²SCAN-D4": -26.2, "ωB97M(2)": -27.6, "CCSD(T)": -27.5}, "spread_across_methods_in_powers_of_ten": 1.5, "in_ωB97M-V": {"set_by": "the products' parting", "ΔH_kJ_per_mol": 501, "log10_of_the_prefactor_of_exp(−ΔH/RT)_per_s": 18.0}}, "400 °C": {"log10_of_the_rate_per_s": {"ωB97M-V": -20.9, "PBE0-D3(BJ)": -20.0, "r²SCAN-D4": -19.7, "ωB97M(2)": -20.9, "CCSD(T)": -20.7}, "spread_across_methods_in_powers_of_ten": 1.2, "in_ωB97M-V": {"set_by": "the products' parting", "ΔH_kJ_per_mol": 502, "log10_of_the_prefactor_of_exp(−ΔH/RT)_per_s": 18.0}}}, "species": [{"species": "CH2F2", "name": "difluoromethane", "formula": "CH2F2", "spin": "singlet", "starts_relaxed": {"by the learned potential": 16, "by DFT, until clearly higher": 3}, "in_PBE0-D3(BJ)": {"bonds_to_the_centre": [{"ligand": "H", "count": 2, "distances_Å": {"C–H": 1.092}, "bond_order": 0.92, "relaxed_force_constant_N_per_m": 525, "ligand's_intrinsic_charge_e": 0.18}, {"ligand": "F", "count": 2, "distances_Å": {"C–F": 1.352}, "bond_order": 0.9, "relaxed_force_constant_N_per_m": 547, "ligand's_intrinsic_charge_e": -0.32}], "angles_degrees": {"F–C–F": [109], "F–C–H": [109], "H–C–H": [113]}, "centre's_charge_e": {"intrinsic": 0.29, "Bader": 1.23}, "dipole_moment_D": 1.89, "highest_filled_level_eV": -9.94, "orbital_gap_eV": 9.86, "zero_point_energy_kJ_per_mol": 86.3, "entropy_at_298_K_J_per_mol_K": 246, "strongest_harmonic_infrared_bands_[cm⁻¹,km/mol]": [[1116, 258], [1139, 101], [1185, 16], [3062, 43], [3134, 32]], "atoms_Å": "C 0.000 0.000 0.000; H 0.903 -0.511 -0.340; H 0.131 1.079 0.105; F -0.365 -0.512 1.197; F -0.992 -0.233 -0.889"}}, {"species": "CH2F", "name": "fluorodihydridocarbon", "formula": "CH2F", "spin": "doublet", "⟨S²⟩_in_ωB97M-V": 0.753, "starts_relaxed": {"by the learned potential": 16, "by DFT, until clearly higher": 3}, "in_PBE0-D3(BJ)": {"bonds_to_the_centre": [{"ligand": "H", "count": 2, "distances_Å": {"C–H": 1.081}, "bond_order": 0.94, "relaxed_force_constant_N_per_m": 563, "ligand's_intrinsic_charge_e": 0.19}, {"ligand": "F", "count": 1, "distances_Å": {"C–F": 1.331}, "bond_order": 1.04, "relaxed_force_constant_N_per_m": 660, "ligand's_intrinsic_charge_e": -0.27}], "angles_degrees": {"F–C–H": [115], "H–C–H": [125]}, "centre's_charge_e": {"intrinsic": -0.1, "Bader": 0.53}, "centre's_intrinsic_spin_population": 0.96, "dipole_moment_D": 1.27, "highest_filled_level_eV": -6.45, "orbital_gap_eV": 5.08, "zero_point_energy_kJ_per_mol": 64.7, "entropy_at_298_K_J_per_mol_K": 230, "strongest_harmonic_infrared_bands_[cm⁻¹,km/mol]": [[508, 53], [1172, 7], [1212, 126], [3149, 12], [3307, 6]], "atoms_Å": "C 0.000 0.000 0.000; H 0.641 -0.667 -0.559; H 0.028 1.079 -0.064; F -0.444 -0.485 1.157"}}, {"species": "F", "name": "fluorine atom", "formula": "F", "smiles": "[F]", "spin": "doublet", "⟨S²⟩_in_ωB97M-V": 0.752}], "run_times": ["search over shapes, conformers and spins, with the learned potential OrbMol-v2, 2 runs (4 to 5 atoms): 11 to 16 s each on 4 vCPUs (AMD EPYC).", "PBE0-D3(BJ) relaxations and vibrations, in the DFT code, 3 runs (1 to 5 atoms): 4 to 23 s each on 4 vCPUs (AMD EPYC).", "single points in four functionals, with PBE0's charges and bond orders, in the DFT code, 3 runs (1 to 5 atoms): 3 to 13 s each on 4 vCPUs (AMD EPYC).", "CCSD(T) in a triple-zeta basis, and MP2 in a quadruple-zeta one, in the DFT code, 3 runs (1 to 5 atoms): 4 to 7 s each on 4 vCPUs (AMD EPYC).", "PBE0-D3(BJ) single points of the two unrelaxed fragments, in the DFT code (4 atoms): 3 s on 4 vCPUs (AMD EPYC)."]}